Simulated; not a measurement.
{"formula": "La6NiAl2", "space_group": "P-62m", "property": "orbital make-up of the electronic states", "method": {"name": "r²SCAN, with Löwdin's projections of the states", "program": "our DFT code", "known_error": "In our tests on 61 crystals, our DFT code and VASP agreed within 0.05 eV on a centre and 1 point on a share nine times in ten, but another choice of orbitals often changes a share by 10 to 60% of itself, and typically moves a centre by 0.1 eV, or by 0.3 for an early metal's d and 0.7 for a metal's p."}, "notes": ["Our DFT code projects the states on free atoms' orbitals, made orthogonal by Löwdin's method, and our own script averages over energy, so counts and shares are approximate.", "A shell's centre is the mean energy of the middle 80% of its filled states, over all its element's atoms, and its marks are the means around their 10% and 90% points. Its count includes its share of the bonds, so a formally empty shell has one too.", "Energies are from the Fermi level, and states are counted down to −12 eV, or −17 for La 5d and Al 3p. A shell may have gaps between its marks, so its centre is a mean and needn't be a level. Weight in a distant band can pull a mark far out, and the centre too.", "Densities of states are of both spins, and are converged to about 5%, except beside narrow peaks and in dips. Those at the Fermi level are averaged over about 0.1 eV, so beside a steep edge they take in its tail.", "The rest of the states lies in shells that aren't named, such as most elements' outer s, or in no orbital, as between the atoms. Most metals' empty p shells aren't projected on, so their neighbours' counts and shares take in part of that weight.", "The d shell of La is wide enough to take in part of the neighbours' states, so its weight in the filled states and at the Fermi level can be too high.", "The f shell of La is empty in the free atom, so its count is mixed in from other states, and its weight in the filled states and at the Fermi level depends much on the projection."], "structure": {"cell": {"a": 8.872, "c": 3.882}, "sites": [["La", "3f", 0.4078, 0, 0], ["La", "3g", 0.7622, 0, 0.5], ["Ni", "1a", 0, 0, 0], ["Al", "2d", "1/3", "2/3", 0.5]], "relaxed_in": "r²SCAN", "starting_structure": "a calculated one from the Alexandria database"}, "values": {"filled_shells": {"La 5d": {"electrons_per_atom": 2.3, "centre_eV": -1.26, "lower_mark_eV": -3.5, "upper_mark_eV": -0.2}, "La 4f": {"electrons_per_atom": 0.1, "centre_eV": -0.96, "lower_mark_eV": -2.6, "upper_mark_eV": -0.1}, "Ni 3d": {"electrons_per_atom": 8.8, "centre_eV": -2.13, "lower_mark_eV": -2.4, "upper_mark_eV": -1.5}, "Al 3p": {"electrons_per_atom": 2.0, "centre_eV": -1.25, "lower_mark_eV": -2.5, "upper_mark_eV": -0.4}}, "states_at_the_fermi_level_per_eV_per_atom": 0.89, "mean_states_per_eV_per_atom_in_ranges_from_the_fermi_level": {"−1.5 to 0 eV": 1.03, "−0.3 to 0 eV": 1.1, "0 to 0.3 eV": 1.07, "0 to 1.5 eV": 1.22}, "shares_at_the_fermi_level_percent": {"La 5d": 65, "Al 3p": 13, "La 4f": 8, "Ni 3d": 2, "the rest": 12}, "states_at_the_fermi_level_per_eV_per_atom_of_its_element": {"La 5d": 0.87, "La 4f": 0.11, "Ni 3d": 0.13, "Al 3p": 0.53}}, "ground_state": {"method": "r²SCAN", "program": "our DFT code", "energy_above_hull_meV_per_atom": 56, "magnetic_order": "none"}, "notes_on_the_results": {"notes": ["Within 1.5 eV of the Fermi level the density of states, per eV and atom and averaged over about 0.1 eV, is highest (1.43) at −0.60 eV. Within 1.5 eV of the Fermi level it is lowest (0.61) at −0.95 eV."]}, "run_times": {"this_property": ["Our DFT code, r²SCAN single point with density of states (9 atoms, 225 k-points, 1,377-point k-mesh for the density of states): 28 s on 16 vCPUs (AMD EPYC)."]}}